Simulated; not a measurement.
{"formula": "Li2CaPuO6", "space_group": "R-3", "property": "spin–orbit splittings at the band edges", "method": {"name": "r²SCAN with spin–orbit coupling", "program": "dft", "known_error": "In our tests on 11 semiconductors with no atom heavier than tellurium, r²SCAN's split-off energies were typically 5% under the measured ones (in Carrier and Wei, arXiv:cond-mat/0403409), while its gaps are usually too narrow, and its spin splittings have had only one test against measurement (Sakano et al., arXiv:1205.3005)."}, "notes": ["The bands, and so the gap, were made self-consistent with spin–orbit coupling, with no atom moved.", "The crystal has an inversion, which with time reversal keeps every level twofold, so no band's spins are split.", "Coordinates of k are in the reciprocal axes of the conventional cell.", "The remaining notes are on the crystal's structure and ground state.", "The ground state's two gaps alone don't show whether spin–orbit coupling has inverted the bands.", "Where empty 5f levels set the gap, that in r²SCAN can be far narrower than a hybrid functional's, and we haven't tested it against measurement.", "With spin–orbit coupling a gap in r²SCAN is usually too narrow, unless the bands are inverted, so it needn't be nearer the real one than the gap without."], "caution": "The crystal's structure or ground state is in some doubt; see the notes after the results.", "structure": {"cell": {"a": 5.263, "c": 15.829}, "sites": [["Li", "6c", 0, 0, 0.1923], ["Ca", "3a", 0, 0, 0], ["Pu", "3b", 0, 0, 0.5], ["O", "18f", 0.0135, 0.3644, 0.2341]], "relaxed_in": "r²SCAN", "starting_structure": "a calculated one from the Alexandria database"}, "values": {"r²SCAN_gap_without_the_coupling_eV": 0.61, "r²SCAN_gap_with_the_coupling_eV": 0.39, "valence_top_at": "near k = (0.31, −0.14, 0.17)", "conduction_bottom_at": "near k = (0.23, −0.13, 1.48)", "valence_spin_splitting_meV": 0, "valence_spin_splitting_coefficient_α_eV_Å": 0, "conduction_spin_splitting_meV": 0, "conduction_spin_splitting_coefficient_α_eV_Å": 0}, "ground_state": {"method": "r²SCAN", "program": "dft", "energy_above_hull_meV_per_atom": 134, "magnetic_order": "none", "kind_of_order_is_decided_in_this_method": false}, "notes_on_the_results": {"notes": ["Without the coupling, the valence edge at the zone-boundary point k = (0, 0.5, 1) has three levels within 479 meV. With it, the second pair of levels there lies 284 meV lower than the first, and the third 641 meV lower. The closest fit to one threefold level has a split-off energy of 368 meV. That doesn't count as a value, since levels so far apart may be unrelated, and fit by chance.", "Without the coupling, the conduction edge isn't a threefold level that lies clear of the other bands, so it gets no split-off energy.", "The remaining notes are on the crystal's structure and ground state.", "The magnetic order is undecided, since the lowest states are too close to rank with confidence.", "In the search of magnetic orders, one start in a larger cell ended lower, in a structure of lower symmetry."]}, "run_times": {"this_property": ["r²SCAN+SOC single point with band energies (10 atoms, 100 k-points, with a search for the band edges over many further k-points): 88 s on 16 vCPUs (Intel Xeon)."]}}